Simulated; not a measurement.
{"material": "amorphous Si₅₇N₄₃ at 2.510 g/cm³", "nominal_atomic_percent": {"N": 43.0, "Si": 57.0}, "how_its_cells_were_made": "Learned potentials (NEPs) cooled 6 melts of about 100 atoms (starting temperature 3600 to 4000 K) at 6.3 to 6.9 K/ps, at the stated density. Of several coolings of each, the amorphous one of lowest energy was annealed by the learned potential PET-MAD. The amorphous ones were 6 from NEP89. VASP, in r²SCAN+rVV10 without spin, then relaxed each glass's atoms at 0 K. Springs hindered gas molecules from forming while it was hot. The density is an input. So fast a quench leaves far more dangling bonds than a real film has, and the composition may really crystallise or unmix.", "cells": 6, "density": {"method": "It's an input.", "g_per_cm3": 2.51}, "pressure": {"method": "The static pressure at that density, in r²SCAN+rVV10 by our DFT code.", "known_error": "It was within 1.5 GPa of VASP's in 19 films. It depends on the quench, and isn't a prediction of a deposited film's stress.", "gpa": -4.8}, "thermal_conductivity": {"method": "Calculated by the harmonic theory of Allen and Feldman, in r²SCAN+rVV10 without spin, by our plane-wave PAW DFT code. That relaxed each cell's atoms again at its volume, to 0.003 eV/Å, and found its force constants by perturbation theory, at 500 eV and the k-point (¼, ¼, ¼). They were interpolated to 4×4×4 wavevectors, with the long-ranged forces of the Born charges. Those forces are left out in cells 1, 2, 4, 5 and 6, and the levels there are smeared by 0.05 eV. A mode's diffusivity sums its couplings to the others by the heat flux, and we gave that sum's delta function a Gaussian's standard deviation of 1.5 meV, which is four spacings of the lower half of the modes. The modes have Bose–Einstein statistics, and the structure is frozen at every temperature. Anharmonicity, the long free paths of sound waves, any electrons' heat and a film's interfaces are left out.", "known_error": "It failed its check, and can read far too low. For 17 films of silicon nitride, silicon and carbon at room temperature, it gave a median 0.7 of the measured value, and 0.4 to 1.0 for eight in ten. It told them apart no better than one constant does. Hydrogenated silicon came out at a third of the measured value, and a bulk diamond-like carbon at under a tenth. Three carbon films read 0.8 to 1.5 at room temperature, and 0.4 to 0.9 at 100 K.", "numerical_tests": "In tests on ten networks' cells, more k-points moved the value at 300 K by 1% or less, and the Born charges' forces by up to 3%. Twice the atoms raised silicon's by 11%. VASP's force constants, with our own sum, agreed within about 1% in one cell.", "cautions": ["Some of these results are doubtful; see the notes after them."], "at_300_k_w_per_m_k": 0.959, "its_standard_error_over_the_cells": 0.02, "by_cell_at_300_k_w_per_m_k": {"1": 0.933, "2": 0.945, "3": 1.05, "4": 0.948, "5": 0.96, "6": 0.916}, "thermal_diffusivity_at_300_k_mm2_per_s": 0.533, "by_temperature_w_per_m_k": {"100 K": 0.423, "150 K": 0.637, "200 K": 0.786, "250 K": 0.887, "300 K": 0.959, "400 K": 1.05, "500 K": 1.1, "600 K": 1.13}, "notes_on_the_results": {"cautions": ["In cell 3, some interpolated modes away from Γ are imaginary, and are left out.", "In every cell, halving or doubling the Gaussian changes the value at 100 K by 13 to 19%.", "Cell 2: Its response to a field was very uneven, or off by over 10% by the program's estimate, so it was run again without the field.", "Cell 4: Its response to a field was very uneven, or off by over 10% by the program's estimate, so it was run again without the field."]}}, "minimum_thermal_conductivity": {"method": "Cahill and Pohl's formula, for comparison, with the speeds of sound from Voigt's averages of VASP's r²SCAN+rVV10 elastic constants. For those a learned potential proposed how the ions follow a strain.", "known_error": "For 17 films, the value at 300 K was a median 0.75 of the measured one, and 0.55 to 1.5 for eight in ten. It told them apart no better than one constant does.", "longitudinal_and_transverse_speeds_km_per_s": [8.67, 5.22], "at_300_k_w_per_m_k": 1.3, "at_high_temperature_w_per_m_k": 1.8}, "thermodynamics": {"method": "Our harmonic sums over the same r²SCAN+rVV10 modes of our DFT code, at constant volume.", "known_error": "They weren't checked against measurements. They leave out anharmonicity, expansion, the glass transition and the configurational entropy.", "heat_capacity_j_per_g_k": {"100 K": 0.206, "150 K": 0.368, "200 K": 0.508, "250 K": 0.623, "300 K": 0.716, "400 K": 0.847, "500 K": 0.929, "600 K": 0.982}, "vibrational_entropy_at_300_k_j_per_k_and_mole_of_atoms": 13.0, "zero_point_energy_mev_per_atom": 93.7}, "vibrations": {"method": "Our sums over the same harmonic r²SCAN+rVV10 modes and Allen–Feldman diffusivities of our DFT code, with the cells pooled. A participation ratio is 1 where all atoms share a mode's energy equally.", "known_error": "They weren't checked against measurements. In four cells of various glasses, VASP's wavenumbers agreed within about 5 cm⁻¹ (root mean square). So small a cell describes the lowest band poorly, and overstates a localised mode's participation ratio.", "columns": ["per cent of the modes", "their mean diffusivity in mm²/s", "per cent of the conductivity at 300 K", "their mean participation ratio at Γ", "per cent of the infrared intensity at Γ, by the Born charges of cell 3"], "by_wavenumber_per_cm": {"0 to 100": [1.9, 2.031, 11.2, 0.09, 0.3], "100 to 200": [10.8, 0.799, 24.5, 0.36, 0.7], "200 to 300": [14.1, 0.666, 24.8, 0.48, 1.3], "300 to 400": [16.0, 0.538, 20.3, 0.48, 2.8], "400 to 500": [13.8, 0.361, 10.3, 0.41, 6.9], "500 to 600": [9.1, 0.278, 4.4, 0.33, 5.0], "600 to 700": [7.2, 0.203, 2.1, 0.27, 6.4], "700 to 800": [7.0, 0.084, 0.6, 0.14, 22.1], "800 to 900": [9.5, 0.129, 1.1, 0.19, 37.1], "900 to 1000": [7.4, 0.143, 0.7, 0.16, 13.8], "1000 to 1100": [2.9, 0.087, 0.1, 0.09, 2.2], "1100 to 1200": [0.2, 0.011, 0.0, 0.02, 1.5], "1200 to 1300": [0.1, 0.0, 0.0, 0.02, 0.0]}}, "run_times": ["r²SCAN+rVV10 relaxation, perturbation theory and Allen–Feldman sums in our DFT code, 5 runs (98 to 102 atoms): 532 to 726 s each on 16 vCPUs (AMD EPYC).", "r²SCAN+rVV10 relaxation, perturbation theory with a field and Allen–Feldman sums in our DFT code, 3 runs (98 to 102 atoms): 669 to 1,415 s each on 16 vCPUs (AMD EPYC, Intel Xeon)."]}